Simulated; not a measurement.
{"formula": "Tl3Cr2ZrSe6", "space_group": "C2/m", "property": "band gap", "method": {"name": "HSE06, without phonons or spin–orbit coupling", "program": "dft", "known_error": "In our tests HSE06 left no gap in two magnets that are measured to have one of about 1 eV or more."}, "notes": ["The calculation keeps the crystal's symmetry, so it could miss a gap that needs orbitals or charges to order, or atoms to pair.", "The remaining notes are on the crystal's structure and ground state.", "Without a U, r²SCAN+rVV10 can turn an insulating sulfide or selenide with moments into a metal, as r²SCAN did GaV₄S₈ in our tests, though most such metals had no gap in HSE06 either.", "r²SCAN+rVV10 can give a metal moments that are too large, or that the real one lacks, and can choose the wrong order."], "values": {"band_gap_eV": 0.0}, "structure": {"cell": {"a": 6.508, "b": 11.274, "c": 8.247, "beta": 105.31}, "sites": [["Tl", "2a", 0, 0, 0], ["Tl", "4g", 0, 0.3355, 0], ["Cr", "4h", 0, 0.1664, 0.5], ["Zr", "2d", 0, 0.5, 0.5], ["Se", "4i", 0.2146, 0, 0.6833], ["Se", "8j", 0.235, 0.3263, 0.6847]], "relaxed_in": "r²SCAN+rVV10", "starting_structure": "a calculated one from the Alexandria database"}, "ground_state": {"method": "r²SCAN+rVV10", "program": "dft", "energy_above_hull_meV_per_atom": 18, "band_gap_eV": 0.0, "band_gap_with_spin_orbit_eV": 0.0, "magnetic_order": "ferromagnetic"}, "notes_on_the_results": {"notes": ["It isn't counted as a half-metal in HSE06: the minority spin has a gap of 0.92 eV, but the Fermi level lies at or beyond its upper edge."]}, "run_times": {"this_property": ["HSE06 single point with band energies, 2 runs (12 atoms, 48 k-points, bands at 10 k-points, spin-polarised): 2.2 to 2.8 min each on 16 vCPUs (Intel Xeon).", "PBEsol+U single point, 2 runs (12 atoms, 12 k-points, spin-polarised): 13 s each on 4 vCPUs (Intel Xeon).", "PBEsol+U search for the lowest filling of the orbitals (12 atoms, 12 k-points, spin-polarised, light settings): 3.1 min on 4 vCPUs (Intel Xeon).", "Together these used 95 vCPU-minutes."]}}